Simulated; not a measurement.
{"formula": "RbPbYTe3", "space_group": "P2_1/m", "property": "Bader charges", "method": {"name": "r²SCAN+rVV10, with Bader's analysis of the density", "program": "our DFT code", "known_error": "In our tests on over 100 crystals, our DFT code's and VASP's mean charges of an element differed by 0.01 e in the median, and by about 0.3 e at most, in perchlorates, where our DFT code's match a calculation with all the electrons."}, "notes": ["Sites are numbered by element in the order of the structure's list, and are given only where an element's atoms differ by 0.05 e or more.", "A Bader charge is not an oxidation state: in a salt it's usually smaller, and in an alloy it also counts how the atoms share the space.", "Our own script averages the atoms' charges, and gives any maximum of the density on a bond between two like atoms of a non-metal or metalloid to those atoms.", "The values leave out spin–orbit coupling.", "The remaining notes are on the crystal's structure and ground state.", "Without spin–orbit coupling, the gap in r²SCAN+rVV10 of a compound of Pb, Bi or Po can be far wider than the real one, as it is in PbTe and Bi₂Te₃.", "With spin–orbit coupling a gap in r²SCAN+rVV10 is usually too narrow, so it needn't be nearer the real one than the gap without."], "values": {"mean_charges_e": {"Rb": 0.8, "Pb": 0.47, "Y": 1.87, "Te": -1.05}, "charges_of_unlike_sites_e": {"Te1": -1.04, "Te2": -1.29, "Te3": -0.81}, "mean_basin_volumes_Å3": {"Rb": 30.3, "Pb": 30.2, "Y": 16.5, "Te": 49.9}}, "structure": {"cell": {"a": 9.479, "b": 4.46, "c": 11.677, "beta": 108.75}, "sites": [["Rb", "2e", 0.2144, 0.25, 0.2575], ["Pb", "2e", 0.1395, 0.25, 0.5507], ["Y", "2e", 0.6343, 0.25, 0.1566], ["Te", "2e", 0.1223, 0.25, 0.7976], ["Te", "2e", 0.5999, 0.25, 0.8887], ["Te", "2e", 0.6401, 0.25, 0.4283]], "relaxed_in": "r²SCAN+rVV10", "starting_structure": "a calculated one from the Alexandria database"}, "ground_state": {"method": "r²SCAN+rVV10", "program": "our DFT code", "energy_above_hull_meV_per_atom": 83, "magnetic_order": "none"}, "notes_on_the_results": {"notes": ["The basins leave out 3% of the cell, where the density is under 0.001 electrons per bohr³."]}, "run_times": {"this_property": ["Our DFT code, r²SCAN+rVV10 single point with Bader charges (12 atoms, 84 k-points): 21 s on 16 vCPUs (Intel Xeon)."]}}